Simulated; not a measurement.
{"formula": "K2Mn(CO3)2", "space_group": "R-3m", "property": "band gap and magnetic moments under pressure", "method": {"name": "r²SCAN+U (U = 1.7 eV on Mn), from cells of slightly less and more volume with the shape and atoms relaxed, at 0 K", "program": "dft", "known_error": "In our tests of r²SCAN on nine mostly stiff crystals without moments, the gap's dE/d ln V was on average 1.0 eV from the measured one and its dE/dP 7 meV per GPa, though a soft crystal's error per GPa can be many times that, and those tests say nothing of a magnet's slopes."}, "notes": ["The remaining notes are on the crystal's structure and ground state.", "In our tests on oxides of divalent Mn or Ni, the gap in r²SCAN with a U was mostly too narrow, by up to 1.8 eV.", "r²SCAN+U can choose the wrong magnetic order, or give one to a crystal that really has none."], "structure": {"cell": {"a": 5.245, "c": 17.42}, "sites": [["K", "6c", 0, 0, 0.2103], ["Mn", "3a", 0, 0, 0], ["C", "6c", 0, 0, 0.4077], ["O", "18h", 0.1419, 0.8581, 0.5911]], "relaxed_in": "r²SCAN+U (U = 1.7 eV on Mn)", "starting_structure": "a calculated one from the Open Quantum Materials Database"}, "values": {"gap_slope_with_pressure_meV_per_GPa": -60.8, "gap_slope_with_log_volume_eV": 3.24, "least_direct_gap_slope_with_log_volume_eV": 3.25, "log_moment_slope_with_log_volume": 0.03, "hydrostatic_bulk_modulus_GPa": 53.3}, "ground_state": {"method": "r²SCAN+U", "program": "dft", "energy_above_hull_meV_per_atom": 0, "band_gap_eV": 4.29, "magnetic_order": "antiferromagnetic"}, "notes_on_the_results": {"notes": ["With 2% less and more volume (steps of 0.02 in ln V), and the shape and atoms relaxed, in the same magnetic order, the pressure changes by +1.13 and −1.00 GPa, which is a bulk modulus of 53.3 GPa. Each 1% of volume changes a by 0.13% and c by 0.73%.", "The r²SCAN+U gap changes by −69 meV when squeezed and by +61 meV when stretched, so dE/d ln V is 3.24 eV and dE/dP is −60.8 meV per GPa.", "The gap stays direct, so the least direct gap has nearly the same slope.", "The integral of the spin density's size, which is 0.45 μB per atom, changes by −0.06% when squeezed and by +0.06% when stretched, so d ln m/d ln V is 0.03."]}, "run_times": {"this_property": ["r²SCAN+U relaxation in a fixed cell, 7 runs (22 atoms, 144 k-points, spin-polarised): from 12 s (1 step) to 24 s (6 steps) on 16 vCPUs (AMD EPYC), summing to 2.1 min.", "r²SCAN+U single point with band energies, 3 runs (22 atoms, 144 k-points, bands at 59 k-points, spin-polarised): 9 to 14 s each on 16 vCPUs (AMD EPYC), summing to 34 s.", "Together these used 42 vCPU-minutes."]}}